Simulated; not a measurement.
{"formula": "Ba2InBiO", "space_group": "P2_1/m", "property": "relaxed structure and formation energy", "method": {"name": "r²SCAN+rVV10", "program": "dft"}, "notes": ["A learned potential took the relaxation's first steps, and DFT finished it. No distortion of lower symmetry was looked for, except any that an order of spins or orbitals brings, so the crystal may be unstable against one.", "The values with spin–orbit coupling rest on a further run, with no atom moved. All the others leave it out.", "The hull is built from a list of measured and predicted phases of these elements, in the same method. Most of those were relaxed by a learned potential and then loosely by DFT, which in a few left the potential's cell as it was.", "Without spin–orbit coupling, which lowers free atoms of Tl, Pb, Bi and Po, the cohesive energy is too high.", "A label such as Ba1 counts that element's sites, in the structure's order.", "The formation energy is relative to bcc Ba, fcc In, rhombohedral Bi and O₂ molecules.", "Our list of phases has no other structure of this formula, so none was compared.", "Without spin–orbit coupling, the gap in r²SCAN+rVV10 of a compound of Pb, Bi or Po can be far wider than the real one, as it is in PbTe and Bi₂Te₃."], "caution": "Some of these results are doubtful; see the notes after them.", "values": {"formation_energy_eV_per_atom": -1.578, "energy_above_hull_meV_per_atom": 51, "cohesive_energy_eV_per_atom": 4.08, "band_gap_eV": 0.29, "gap_is_direct": false, "least_direct_gap_eV": 0.47, "density_g_per_cm3": 6.22, "volume_Å3_per_atom": 32.83, "magnetic_order": "none", "formation_energy_with_spin_orbit_eV_per_atom": -1.571, "band_gap_with_spin_orbit_eV": 0.25, "least_direct_gap_with_spin_orbit_eV": 0.34, "dimensions_of_bonding": 3, "is_polar": false, "nearest_neighbours_Å": {"In–O": 2.16, "Ba–O": 2.46, "In–Bi": 3.08}, "neighbours": {"Ba1": "1 O at 2.46 Å, 4 In (1 at 3.57, 2 at 3.61 and 1 at 3.67 Å) and 2 Bi at 3.62 Å [1 more Bi at 4.13 Å]", "Ba2": "2 O at 2.63 Å (123° apart), 4 Bi (1 at 3.64, 2 at 3.74 and 1 at 3.83 Å) and 2 In at 3.82 Å", "In": "1 O at 2.16 Å and 2 Bi at 3.08 Å", "Bi": "2 In at 3.08 Å (97° apart) and 6 Ba at 3.62 to 3.83 Å [1 more Ba at 4.13 Å]", "O": "1 In at 2.16 Å and 3 Ba (1 at 2.46 and 2 at 2.63 Å) [OInBa₃ tetrahedron, uneven bonds, angles 101 to 123°]"}, "lowest_mixture_of_other_formulas": [{"formula": "Ba2BiO", "space_group": "I4/m", "share_of_atoms": 0.533, "formation_energy_eV_per_atom": -2.017, "structure_is_from": "our own calculations"}, {"formula": "BaIn4", "space_group": "I4/mmm", "share_of_atoms": 0.167, "formation_energy_eV_per_atom": -0.516, "structure_is_from": "the Materials Project"}, {"formula": "BaIn2Bi2", "space_group": "P2_1/m", "share_of_atoms": 0.167, "formation_energy_eV_per_atom": -0.538, "structure_is_by_analogy": true}, {"formula": "BaO", "space_group": "Fm-3m", "share_of_atoms": 0.133, "formation_energy_eV_per_atom": -2.831, "structure_is_from": "the Materials Project"}], "energy_above_that_mixture_meV_per_atom": 51}, "structure": {"cell": {"a": 7.121, "b": 4.628, "c": 10.304, "beta": 104.8}, "sites": [["Ba", "2e", 0.1783, 0.25, 0.3962], ["Ba", "2e", 0.7046, 0.25, 0.9092], ["In", "2e", 0.6467, 0.25, 0.3309], ["Bi", "2e", 0.1771, 0.25, 0.7964], ["O", "2e", 0.3469, 0.25, 0.2157]], "relaxed_in": "r²SCAN+rVV10", "before_relaxation": {"source": "a calculated one from the Alexandria database", "space_group": "P2_1/m", "cell": {"a": 7.289, "b": 4.689, "c": 10.533, "beta": 105.84}, "sites": [["Ba", "2e", 0.1771, 0.25, 0.3943], ["Ba", "2e", 0.7017, 0.25, 0.908], ["In", "2e", 0.6481, 0.25, 0.3328], ["Bi", "2e", 0.1777, 0.25, 0.7953], ["O", "2e", 0.3471, 0.25, 0.2173]]}}, "notes_on_the_results": {"notes": ["With a gap as narrow as this crystal's, r²SCAN+rVV10 can put the wrong valley lowest, as it does in Ge.", "No moments survive from a start with parallel spins.", "The band gap is indirect, from a point near k = (0.47, 0.11, 0.07) to the zone-boundary point k = (0.5, 0, −0.5). The least direct gap lies at the zone-boundary point k = (0.5, 0, −0.5). Here k is in the reciprocal axes of the conventional cell.", "Spin–orbit coupling changes the gap by at most a third, and on average narrows the direct gaps by under a third of the least one, so the bands are taken not to be inverted by it."], "on_the_method": {"known_error": "On compounds with a large volume per atom in our tests, it missed measured formation enthalpies by 0.06 eV per atom and volumes by 1.7% on average. Its competing phases and elements may have used any of our builds. Put on one zero, their energies agreed within 0.13 meV per atom in nine of ten, but about one magnetic run in fifty ended in another state."}}, "run_times": {"relaxation_and_ground_state": ["The learned potential PET-MAD, first guess at the structure, which DFT may not use (10 atoms): 15 s on 4 vCPUs (AMD EPYC).", "r²SCAN+rVV10 single point, 2 runs (10 atoms, 36 k-points): 8 s and 17 s (spin-polarised) on 4 vCPUs (AMD EPYC).", "r²SCAN+rVV10 single point (10 atoms, 120 k-points): 6 s on 16 vCPUs (AMD EPYC).", "r²SCAN+rVV10 relaxation (10 atoms, 60 k-points, 8 steps): 9 s on 16 vCPUs (AMD EPYC).", "r²SCAN+rVV10 single point with band energies (10 atoms, 72 k-points, bands at 130 k-points): 13 s on 16 vCPUs (AMD EPYC).", "r²SCAN+rVV10 single point with band energies, 2 runs (10 atoms, 72 k-points, bands at 15 k-points): 14 s each on 4 vCPUs (AMD EPYC).", "r²SCAN+rVV10+SOC single point with band energies, 2 runs (10 atoms, 36 k-points): 13 s (bands at 15 k-points) and 17 s (with a search for the band edges over many further k-points) on 16 vCPUs (AMD EPYC).", "Together these used 20 vCPU-minutes."]}}